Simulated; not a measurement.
{"material": "amorphous Sn₆₃Zn₁₉Si₁₀Ga₈ oxide", "family": "amorphous oxide semiconductors", "design": {"base": "Sn", "second": "Si", "second_percent": 10, "third": "Ga", "third_percent": 8, "fourth": "Zn", "fourth_percent": 19}, "nominal_atomic_percent": {"Ga": 2.89, "O": 63.9, "Si": 3.61, "Sn": 22.74, "Zn": 6.86}, "method": "One cell of this glass, which learned potentials quenched from the melt and DFT then relaxed. One cell's values scatter about the glass's. Springs kept the hot anions from pairing. So fast a quench leaves more disorder than a real glass has, and the composition may really crystallise or unmix. VASP then calculated the cells in r²SCAN+rVV10 at one k-point, without spin. A cell counts as relaxed if no force is over 0.15 eV/Å. A learned potential proposes how the ions follow a strain or a field, and directions in which it slides are pinned. That can leave one cell's modulus a fifth too high. The moduli are Voigt's averages, an upper bound. Neighbours are counted within 1.32 times the cation's usual distance to its three nearest anions, and their means are over the cations. The mean bond length averages each kind of bond's median. The formation energy is from the elements' crystals and molecules, whose runs had their own cutoff and k-meshes, with no correction. The electrons' responses are plain r²SCAN's. The spectrum is of independent electrons on a finer mesh, with the empty bands raised by HSE06's shift. Tauc's line is fitted where α is 30,000 to 200,000 per cm, and no gap is given where it ends well below the cells' lowest transitions. The index is at 633 nm, from ε∞ in a finite field, with that spectrum's dispersion.", "check_against_measurements": {"summary": "Against measurements on dense films and bulk glasses of oxides and oxynitrides, this method's mean error, and its root-mean-square error in a change, were: density 1% low and 5% (45 cases); Young's modulus 18% low and 21% (29 cases); index 1% high and 3% (34 cases); dielectric constant κ 3% low and 37% (76 cases); Tauc gap 13% low and 23% (31 cases, and 1 with no value). Over amorphous materials of all sorts, they were 1% high and 2% for 50 bond lengths, and 1% high and 13% for 53 coordination numbers. No formation energy or thermal conductivity was compared.", "properties": {"density": {"bar": "met", "least_change_taken_as_resolved": "12%"}, "Young's modulus": {"bar": "missed, with an error in a change of 21% (23% among films), against a bar of 11% and 64% for predicting no change", "least_change_taken_as_resolved": "26%"}, "refractive index": {"bar": "missed, with an error in a change of 4.1% among films, against a bar of 3.5% and 19% for predicting no change", "least_change_taken_as_resolved": "7%"}, "dielectric constant κ": {"bar": "missed, with an error in a change of 37% (45% among films), against a bar of 15% and 90% for predicting no change", "least_change_taken_as_resolved": "57%"}, "mean bond length": {"bar": "missed, with an error in a change of 2.7% among films, against a bar of 2% and 22% for predicting no change", "least_change_taken_as_resolved": "4%"}, "mean coordination number": {"bar": "missed, with an error in a change of 13% (15% among films), against a bar of 10% and 69% for predicting no change", "least_change_taken_as_resolved": "17%"}}}, "atoms_in_the_cell": {"Ga": 2, "O": 64, "Si": 4, "Sn": 23, "Zn": 7}, "density_g_per_cm3": 6.187, "youngs_modulus_gpa": 130.129, "mean_coordination": 5.472, "mean_bond_length_angstrom": 2.014, "formation_energy_ev_per_atom": -1.862, "bulk_modulus_gpa": 128.998, "shear_modulus_gpa": 48.852, "failures": [], "structure_from_the_learned_potential": {"cubic_cell_side_angstrom": 10.636, "positions_angstrom": {"Ga": [[7.102, 2.497, 10.552], [2.904, 0.776, 6.338]], "O": [[7.131, 10.06, 6.243], [1.788, 9.745, 2.919], [9.834, 4.738, 3.053], [5.845, 1.323, 0.583], [8.85, 4.112, 6.462], [3.976, 9.491, 9.155], [10.285, 10.119, 1.591], [0.859, 3.629, 5.002], [3.263, 1.398, 3.6], [4.973, 4.025, 7.615], [9.061, 6.411, 5.174], [3.428, 2.3, 9.717], [3.431, 8.346, 4.472], [0.603, 1.343, 10.337], [0.694, 7.524, 3.776], [6.639, 7.602, 6.54], [5.917, 3.853, 10.212], [6.207, 0.116, 8.612], [8.422, 7.998, 9.187], [5.295, 10.427, 3.163], [2.685, 7.496, 1.674], [9.837, 9.596, 4.657], [4.555, 10.623, 6.184], [0.014, 2.837, 8.071], [6.089, 2.242, 3.595], [7.55, 5.46, 8.228], [1.685, 8.506, 6.859], [1.476, 0.367, 5.339], [7.611, 9.477, 0.571], [8.438, 7.788, 2.883], [0.147, 8.656, 9.168], [3.494, 0.33, 1.197], [5.969, 7.973, 9.4], [9.715, 1.692, 3.584], [1.124, 2.443, 2.137], [2.292, 4.756, 0.272], [5.196, 8.498, 1.451], [4.22, 7.656, 7.051], [2.711, 4.679, 8.089], [4.587, 5.934, 0.081], [0.678, 5.998, 6.38], [2.018, 5.044, 3.237], [4.067, 3.482, 5.042], [10.263, 5.588, 8.869], [9.378, 8.224, 6.934], [9.142, 1.139, 5.982], [6.617, 2.115, 6.315], [2.384, 7.21, 9.239], [9.091, 10.496, 8.643], [7.845, 2.585, 8.774], [4.176, 3.651, 2.252], [10.413, 6.771, 1.019], [8.537, 1.782, 0.87], [3.386, 5.578, 5.91], [7.727, 10.623, 3.799], [2.775, 2.557, 6.917], [2.063, 0.366, 8.015], [1.787, 9.404, 0.316], [9.225, 4.289, 0.56], [4.727, 6.034, 3.34], [7.37, 6.797, 0.55], [6.244, 5.178, 5.368], [7.226, 4.59, 2.404], [6.302, 8.263, 4.2]], "Si": [[3.621, 4.007, 6.606], [9.192, 0.471, 4.464], [7.308, 8.162, 10.291], [9.449, 8.919, 8.393]], "Sn": [[5.717, 4.268, 3.652], [6.896, 4.045, 6.96], [3.708, 9.105, 2.618], [6.901, 9.103, 2.448], [8.142, 8.214, 5.186], [2.353, 3.114, 3.776], [3.365, 5.606, 1.823], [7.758, 0.934, 7.562], [6.023, 0.671, 4.939], [1.456, 0.569, 1.345], [0.376, 5.598, 4.425], [8.653, 5.933, 1.867], [0.67, 8.336, 1.774], [4.712, 1.615, 2.192], [1.344, 9.089, 4.941], [1.651, 2.147, 8.797], [4.977, 6.987, 5.238], [1.982, 9.234, 8.928], [5.557, 9.079, 7.624], [2.387, 6.63, 7.304], [9.35, 6.002, 7.178], [9.744, 2.945, 2.023], [3.955, 4.248, 9.698]], "Zn": [[6.549, 5.623, 9.888], [4.628, 0.575, 9.874], [4.201, 7.841, 10.372], [0.932, 6.021, 10.182], [9.315, 0.183, 0.059], [9.479, 3.835, 9.275], [10.248, 2.77, 6.157]]}}, "structure_relaxed_by_dft": {"cubic_cell_side_angstrom": 10.621, "positions_angstrom": {"Ga": [[7.09, 2.484, 10.532], [2.893, 0.772, 6.332]], "O": [[7.126, 10.043, 6.209], [1.783, 9.737, 2.925], [9.811, 4.726, 3.061], [5.838, 1.303, 0.581], [8.844, 4.109, 6.436], [3.96, 9.49, 9.121], [10.258, 10.106, 1.593], [0.871, 3.619, 5.009], [3.286, 1.384, 3.631], [4.972, 4.022, 7.615], [9.039, 6.414, 5.161], [3.431, 2.29, 9.713], [3.43, 8.327, 4.469], [0.597, 1.362, 10.338], [0.695, 7.503, 3.77], [6.628, 7.594, 6.542], [5.906, 3.846, 10.214], [6.221, 0.097, 8.598], [8.362, 8.032, 9.127], [5.288, 10.405, 3.164], [2.678, 7.486, 1.667], [9.825, 9.576, 4.642], [4.547, 10.592, 6.18], [0.012, 2.841, 8.067], [6.099, 2.24, 3.579], [7.537, 5.461, 8.213], [1.682, 8.494, 6.858], [1.452, 0.367, 5.336], [7.589, 9.479, 0.561], [8.45, 7.786, 2.848], [0.131, 8.633, 9.188], [3.484, 0.329, 1.207], [5.931, 7.945, 9.389], [9.706, 1.698, 3.567], [1.144, 2.44, 2.146], [2.284, 4.725, 0.276], [5.193, 8.472, 1.457], [4.205, 7.627, 7.04], [2.713, 4.67, 8.089], [4.572, 5.924, 0.096], [0.673, 5.995, 6.376], [2.015, 5.032, 3.235], [4.08, 3.473, 5.037], [10.238, 5.598, 8.856], [9.397, 8.235, 6.912], [9.132, 1.134, 5.965], [6.603, 2.107, 6.301], [2.376, 7.201, 9.237], [9.109, 10.509, 8.622], [7.818, 2.586, 8.743], [4.17, 3.637, 2.239], [10.408, 6.749, 1.023], [8.527, 1.785, 0.87], [3.371, 5.56, 5.9], [7.72, 10.609, 3.775], [2.773, 2.555, 6.908], [2.031, 0.374, 8.012], [1.783, 9.397, 0.315], [9.232, 4.298, 0.554], [4.722, 6.021, 3.336], [7.379, 6.796, 0.532], [6.236, 5.171, 5.365], [7.213, 4.592, 2.387], [6.306, 8.221, 4.182]], "Si": [[3.625, 4.0, 6.598], [9.186, 0.469, 4.44], [7.277, 8.163, 10.266], [9.443, 8.922, 8.375]], "Sn": [[5.719, 4.258, 3.644], [6.894, 4.032, 6.955], [3.702, 9.093, 2.618], [6.901, 9.088, 2.442], [8.13, 8.223, 5.195], [2.365, 3.104, 3.785], [3.354, 5.595, 1.825], [7.752, 0.927, 7.538], [6.006, 0.672, 4.928], [1.449, 0.565, 1.349], [0.377, 5.583, 4.425], [8.645, 5.931, 1.864], [0.66, 8.327, 1.772], [4.71, 1.608, 2.187], [1.332, 9.069, 4.937], [1.65, 2.16, 8.795], [4.97, 6.965, 5.228], [1.965, 9.223, 8.916], [5.531, 9.056, 7.62], [2.379, 6.613, 7.304], [9.327, 6.003, 7.164], [9.752, 2.948, 2.007], [3.955, 4.239, 9.693]], "Zn": [[6.538, 5.621, 9.873], [4.624, 0.569, 9.849], [4.166, 7.835, 10.371], [0.927, 6.0, 10.175], [9.302, 0.188, 0.047], [9.455, 3.838, 9.26], [10.243, 2.751, 6.151]]}}, "run_times": ["melt and quench on the learned potential PET-MAD-S 1.6 (with VASP's single points, to correct its pressure), 6 runs (100 to 102 atoms): 2,603 to 4,813 s each on 16 vCPUs (AMD EPYC, Intel Xeon).", "r²SCAN+rVV10 relaxation in VASP, 6 runs (100 to 102 atoms): 669 to 1,911 s each on 16 vCPUs (AMD EPYC).", "r²SCAN response to a field in VASP, 4 runs (100 to 102 atoms): 2,579 to 6,007 s each on 16 vCPUs (AMD EPYC, Intel Xeon).", "r²SCAN+rVV10 force constants in VASP, 4 runs (100 to 102 atoms): 1,298 to 2,535 s each on 16 vCPUs (AMD EPYC).", "r²SCAN+rVV10 elastic constants in VASP, 6 runs (100 to 102 atoms): 2,271 to 4,358 s each on 16 vCPUs (AMD EPYC, Intel Xeon).", "HSE06 levels in VASP, 4 runs (100 to 102 atoms): 348 to 646 s each on 16 vCPUs (AMD EPYC, Intel Xeon).", "r²SCAN optical spectrum in VASP, 4 runs (100 to 102 atoms): 1,412 to 2,857 s each on 16 vCPUs (AMD EPYC)."]}